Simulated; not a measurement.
{"formula": "Sr2Pt3GaAl4", "space_group": "P-4m2", "property": "optical response and colour of a metal", "method": {"name": "r²SCAN", "program": "dft", "known_error": "In our tests on 21 metals, its reflectance near 633 nm missed the measured one by 4 percentage points in the median, but by 19 to 28 in copper, TiN and AuAl₂, and in an earlier test by 38 in VN."}, "notes": ["The spectrum is that of independent particles, without local fields or spin–orbit coupling. The free electrons' damping isn't calculated, but taken as 0.1 eV. The transitions between bands are smeared by 0.1 eV, and their lifetimes, which would smooth peaks and dips, are left out.", "A reflectance is a flat surface's at normal incidence, and the colour is that of its mirror reflection in daylight. They and ε are means over polarisations. The film is free-standing and has that mean ε, and the sunlight is AM1.5G. The sphere is far smaller than the wavelength, and a value for a range is a mean over photon energy. The dip is the lowest clear local minimum from 390 to 750 nm, and its place is only rough.", "The lowest plasmon is taken as the first energy at which ε₁ rises through zero with an ε₂ under 2, or under 5 if that zero is sharp. The strongest peak of energy loss can lie far higher. Over 8 eV ε₁ often grazes zero, so the plasmon can be many eV wide, and another zero could have counted. Its energy hasn't been tested against measurement."], "values": {"unscreened_plasma_energy_of_free_electrons_eV": 4.88, "least_unscreened_plasma_energy_over_polarisations_eV": 2.97, "polarisation_of_plasmon_and_onset": "across c", "lowest_plasmon_eV": 13.93, "interband_onset_eV": null, "reflectance_percent": {"450 nm": 63, "550 nm": 71, "633 nm": 69, "650 nm": 67}, "permittivity_at_633_nm": {"ε1": -14, "ε2": 22}, "dip_in_reflectance": {"wavelength_nm": 720, "reflectance_percent": 63}, "interband_ε2": {"0.5 eV": 63, "0.75 eV": 40, "1 eV": 34, "1.25 eV": 28, "1.5 eV": 22, "2 eV": 19, "3 eV": 5.0, "5 eV": 6.1}, "plasmonic_quality_−ε1/ε2_at_633_nm": 0.65, "colour_CIELAB": {"L*": 87, "a*": -2, "b*": 7, "C*": 7}, "sunlight_absorbed_by_an_opaque_piece_percent": 32, "daylight_through_a_10_nm_film_percent": 28, "width_of_hyperbolic_range_eV": 0.0, "absorption_of_a_small_sphere_in_water_um2_per_um3": {"400 to 700 nm": 27, "700 to 1350 nm": 4.8}, "mean_interband_ε2_from_800_to_2500_nm": 35}, "structure": {"cell": {"a": 4.343, "c": 10.582}, "sites": [["Sr", "2g", 0, 0.5, 0.2471], ["Pt", "1a", 0, 0, 0], ["Pt", "2g", 0, 0.5, 0.6259], ["Ga", "1b", 0.5, 0.5, 0], ["Al", "1c", 0.5, 0.5, 0.5], ["Al", "1d", 0, 0, 0.5], ["Al", "2g", 0, 0.5, 0.8681]], "relaxed_in": "r²SCAN", "starting_structure": "a calculated one from the Alexandria database"}, "ground_state": {"method": "r²SCAN", "program": "dft", "energy_above_hull_meV_per_atom": 59, "magnetic_order": "none"}, "notes_on_the_results": {"notes": ["The free electrons' plasma energy is 4.88 eV (5.6 across c and 3.0 along c). The plasmon is given for light polarised across c, where the crystal conducts best. That polarisation's ε₁ first rises through zero at 6.89 eV, but with an ε₂ of 3.2 that is too damped to count as a plasmon. With such a loss a zero counts only if its width is under a fifth of its energy, and this one's width is 3.67 eV. The lowest zero that is sharp, or has little loss, is the plasmon at 13.93 eV. By axis, the lowest plasmons are: none under 8 eV (a zero at 6.89 eV is too damped) across c and 3.16 eV (a zero at 0.93 eV is too damped) along c.", "Up to 8 eV, the mean ε₂ of the transitions between bands has a local peak of 6.7 at 3.7 eV. For light polarised across c, the ε₂ of the transitions between bands is already over 1 at 0.3 eV, the lowest energy that is looked at, so no onset is given. A clear window, in which it stays under 1 just above the plasmon, is looked for only where the plasmon lies under 5 eV.", "At 633 nm, depending on the polarisation, it reflects 70% across c and 68% along c, a contrast of 2 points.", "Between 0.5 and 5 eV, a small sphere of it in water absorbs with its most prominent peak at 3.00 eV, where its cross-section for each volume is 62 μm² per μm³ and ε is −2.2 + 3.7i for the polarisation that absorbs most. By 5 eV that cross-section has risen further, to 77. The sphere's plasmon needs ε₁ near −3.5 and a small ε₂.", "From 3.16 eV to 4.60 eV, ε₁ is negative for one polarisation and positive for another, and that is the widest of several such stretches. But to count as hyperbolic it has to be larger in size than ε₂ in both, and no such range is 0.05 eV wide. Within that stretch it comes nearest at 3.30 eV, where ε is −2.2 + 5.7i across c and 1.8 + 4.7i along c."]}, "run_times": {"this_property": ["r²SCAN single point with independent-particle optics (10 atoms, 294 k-points, 147-point k-mesh for the optics, 137 bands, k·p interpolation between the k-points): 1.7 min on 4 vCPUs (AMD EPYC)."]}}